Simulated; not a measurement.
{"formula": "Li4BiScO6", "space_group": "C2", "property": "effective masses", "method": {"name": "r²SCAN without spin–orbit coupling or phonons, as the bare bands' conductivity masses, averaged over each edge's carriers at 300 K", "program": "The DFT code and BoltzTraP2 26.3.1", "known_error": "In our tests against HSE06 with spin–orbit coupling, r²SCAN's mean masses were 8% off for the electrons of 12 semiconductors and 13% off for the holes of nine, which were mostly too light."}, "notes": ["A carrier's mass is the harmonic mean over directions.", "The distance to the next band is the least at one k-point, among the states within 0.1 eV of the edge.", "Spin–orbit coupling on its heavy atoms can change the masses markedly.", "Coordinates of k are in the reciprocal axes of the conventional cell.", "The remaining notes are on the crystal's structure and ground state.", "The gap in r²SCAN is typically 20 to 30% too narrow, by our tests."], "values": {"electron_mass_mₑ": 0.77, "electron_masses_by_direction_mₑ": {"at 9° from the normal to the bc plane": 0.64, "along b": 0.67, "at 9° from c": 1.2}, "electron_density_of_states_mass_mₑ": 0.76, "effective_density_of_conduction_states_at_300_K_per_cm3": 1.7e+19, "conduction_bottom_at": "Γ", "distance_to_the_next_conduction_band_eV": 3.35, "hole_mass_mₑ": 2.6, "hole_masses_by_direction_mₑ": {"at 8° from [101]": 1.2, "at 7° from [10−1]": 4.5, "along b": 8.8}, "hole_density_of_states_mass_mₑ": 4.6, "effective_density_of_valence_states_at_300_K_per_cm3": 2.5e+20, "valence_top_at": "zone-boundary point k = (0, 1, 0)", "distance_to_the_next_valence_band_eV": 0.07}, "structure": {"cell": {"a": 5.359, "b": 9.245, "c": 5.264, "beta": 110.03}, "sites": [["Li", "2a", 0, 0, 0], ["Li", "2a", 0, 0.3114, 0], ["Li", "2a", 0, 0.6561, 0], ["Li", "2b", 0, 0.1553, 0.5], ["Bi", "2b", 0, 0.4884, 0.5], ["Sc", "2b", 0, 0.8232, 0.5], ["O", "4c", 0.2321, 0.6551, 0.7428], ["O", "4c", 0.2472, 0.8293, 0.2614], ["O", "4c", 0.2456, 0.4832, 0.2638]], "relaxed_in": "r²SCAN", "starting_structure": "a calculated one from the Open Quantum Materials Database"}, "ground_state": {"method": "r²SCAN", "program": "dft", "energy_above_hull_meV_per_atom": 20, "magnetic_order": "none"}, "run_times": {"this_property": ["r²SCAN single point with band energies, 5 runs (12 atoms, 80 k-points): from 7 s (bands at 320 k-points) to 23 s (bands at 150 k-points) on 16 vCPUs, summing to 59 s.", "BoltzTraP2, band interpolation and Boltzmann transport (12 atoms, 6 bands, 663 irreducible k-points): 20 s on 4 vCPUs (Intel Xeon).", "Together these used 17 vCPU-minutes."]}}